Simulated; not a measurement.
{"formula": "C6H6N4O3Pb", "space_group": "P2_1/c", "property": "refractive index and optical absorption", "method": {"name": "r²SCAN+rVV10 by independent particles, moved to HSE06's gap, without excitons, local fields, phonons or spin–orbit coupling", "program": "dft", "known_error": "In our tests on 54 crystals with direct gaps over 1.2 eV, it missed the refractive index measured below the gap by 3% on average, while Abbe numbers were about a quarter too high, and absorption near the edge was often only half the measured."}, "notes": ["Local fields would lower the index and the absorption most for light polarised perpendicular to its layers. In our tests on four layered semiconductors, that index less the one within the layers was 0.2 to 0.6 too high, so a large birefringence may be half the real one, and a small one many times too small or of the wrong sign. If p, d or f levels of Pb form a band edge, spin–orbit coupling mixes them, which can brighten a weak or forbidden transition, though not one that parity forbids, and can shrink the spread between polarisations.", "The onsets share the error of HSE06's gap. In our tests on 150 semiconductors to which it gave 1 to 4 eV, HSE06 missed the measured gap by 0.3 eV on average, and was up to about 1 eV too narrow in ionic ones.", "Coordinates of k are in the reciprocal axes of the conventional cell.", "The remaining notes are on the crystal's structure and ground state.", "r²SCAN makes azides too stable beside N₂. So an azide can seem stable though the real one would release energy by giving off N₂.", "The gap in r²SCAN+rVV10 is typically 20 to 30% too narrow, by our tests."], "structure": {"cell": {"a": 10.649, "b": 12.769, "c": 6.199, "beta": 105.76}, "sites": [["Pb", "4e", 0.045, 0.1213, 0.259], ["C", "4e", 0.2725, 0.2247, 0.7441], ["C", "4e", 0.3666, 0.6702, 0.5509], ["C", "4e", 0.4013, 0.1688, 0.796], ["C", "4e", 0.4117, 0.0664, 0.7264], ["C", "4e", 0.465, 0.522, 0.7306], ["C", "4e", 0.4853, 0.7213, 0.5913], ["O", "4e", 0.1265, 0.0183, 0.9578], ["O", "4e", 0.168, 0.1718, 0.6827], ["O", "4e", 0.2756, 0.1774, 0.2646], ["N", "4e", 0.0852, 0.6985, 0.659], ["N", "4e", 0.1019, 0.6342, 0.7996], ["N", "4e", 0.1182, 0.5698, 0.94], ["N", "4e", 0.3563, 0.5726, 0.6222], ["H", "4e", 0.1446, 0.0709, 0.8535], ["H", "4e", 0.2149, 0.5145, 0.5308], ["H", "4e", 0.2764, 0.7081, 0.4609], ["H", "4e", 0.3258, 0.0227, 0.6377], ["H", "4e", 0.4503, 0.0574, 0.2806], ["H", "4e", 0.4899, 0.6986, 0.0378]], "relaxed_in": "r²SCAN+rVV10", "starting_structure": "a measured one from the Crystallography Open Database"}, "values": {"refractive_index_at_long_wavelengths": 1.94, "electronic_permittivity": 3.77, "refractive_index_at_589_nm": 2.01, "refractive_index_at_589_nm_by_polarisation": {"at 30° from c": 1.86, "at 45° from a": 2.01, "along b": 2.15}, "birefringence_at_long_wavelengths": 0.26, "birefringence_at_589_nm": 0.295, "abbe_number": 19, "onset_of_direct_absorption_at_1_per_μm_eV": 3.18, "onset_above_band_gap_eV": 0.05, "onset_of_direct_absorption_at_10_per_μm_eV": 4.52, "direct_absorption_at_589_nm_per_μm": 0, "efficiency_of_an_ideal_solar_cell_0.5_μm_thick_by_direct_absorption_percent": 2.3}, "ground_state": {"method": "r²SCAN+rVV10", "program": "dft", "energy_above_hull_meV_per_atom": 230, "magnetic_order": "none"}, "notes_on_the_results": {"notes": ["Every transition is moved up by 0.79 eV, which makes the least direct gap 3.15 eV, as in HSE06. The band gap in HSE06 is 3.13 eV, and without phonons nothing is absorbed between the two.", "The transition across r²SCAN+rVV10's least direct gap, at a point near k = (0.29, 0, 0.07), is weak: its Kane energy 2|p|²/m is 0.07 eV, as a mean over polarisations. The first transition at that point whose mean Kane energy is 1 eV or more lies 1.65 eV higher.", "Some polarisation reaches 1 per μm at 3.15 eV, and at 3.99 eV all of them do, a spread of 0.84 eV. The first polarisation lies at 36° from a and the last at 35° from c, 75° apart. In between, the strongest absorption falls back to 1.6 per μm, at 3.77 eV.", "Up to 10 eV, the mean ε₂, smoothed by 0.1 eV, has peaks of 5.8 at 5.6 eV and 5.3 at 6.2 eV.", "Sunlight (AM1.5G) offers 1.3 mA/cm² above the band gap of 3.13 eV, of which a film 500 nm thick on a mirror, with no reflection at its front, absorbs 0.9. With only the radiative loss of a perfect absorber with that gap, a film's efficiency would be 2.3%.", "The remaining notes are on the crystal's structure and ground state.", "Its volume ends 5% smaller than in the measured structure from which it began. The calculation leaves out thermal and zero-point expansion."]}, "run_times": {"this_property": ["HSE06 single point with band energies (80 atoms, 12 k-points, bands at 8 k-points): 90 s on 32 vCPUs (Intel Xeon).", "r²SCAN+rVV10 single point with independent-particle optics (80 atoms, 24 k-points, 359 bands, k·p interpolation between the k-points): 71 s on 16 vCPUs (Intel Xeon).", "r²SCAN+rVV10 single point with independent-particle optics (80 atoms, 24 k-points, 1 k-point for the optics, 104 empty bands): 58 s on 16 vCPUs (Intel Xeon).", "Together these used 82 vCPU-minutes."]}}